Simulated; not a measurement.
{"fragment": "SiClCH3", "formula": "SiCH3Cl", "face": "CoSi₂(111)", "about": "Part of a network of reactions for the thermal atomic layer deposition of CoSi2 on itself. The slab was cut from the crystal at rev-vdW-DF2's lattice (a = 5.349 Å), and is 10.7 Å thick, with its lowest 50% of atoms held and Si outermost. In rev-vdW-DF2 it had the lowest surface energy of 18 endings of 9 low-index faces that aren't polar, each in its smallest cell, at chemical potentials midway between those of the film's equilibria with its two neighbouring solids. In rev-vdW-DF2's tests of this slab with Cl, CO and an adatom, a finer k-mesh than the energies' moved an energy of adsorption by up to 0.02 eV (1.6%), a wider cell (where the site was the same) by 0.01 eV (1.2%), and more held layers by 0.09 eV (7.5%), where the percentages are of those energies' mean size.", "method": "Plane-wave PAW DFT. rev-vdW-DF2 made the structures and vibrations, from starts that learned potentials proposed, and r²SCAN+rVV10, optB88-vdW and RPBE are single points on those structures. optB88-vdW is close kin to rev-vdW-DF2, so their agreement shows little, and RPBE has no dispersion, so it binds large fragments too weakly. A star marks what is adsorbed. Each fragment is alone in its cell on a clean face, where a film that grows is crowded and rough. Energies are electronic, with no zero-point energy unless they say so. The slab is Co36Si72, with its lowest 54 atoms held, in a cell of 1.12 nm² by 27.5 Å, with a dipole correction. Its k-mesh is 2×2 shifted for structures and 3×3 shifted for energies, which are extrapolated from a Gaussian smearing of 0.2 eV. Each energy had a search for lower electronic states. rev-vdW-DF2's also tested for a magnet, and the other methods have spin only where it found one. Free molecules and solids were relaxed in rev-vdW-DF2 too, in cells and meshes of their own, and each method has one cutoff for them and the slab. Atoms count as bonded within 1.22 times the sum of their covalent radii plus 0.1 Å, and hollows of different stacking aren't told apart. Wavenumbers are with the slab held still, so by the reduced mass the stretch of a bond to one of its atoms is too low, by up to about half where that atom is much the lighter.", "search": "The learned potential PET-MAD relaxed 112 starts, which were made by docking it at random sites. It then tried 64 changes to the lowest. Another learned potential relaxed 144 more starts. DFT relaxed 2 of the proposed structures.", "known_errors": ["Against 9 binding energies of H, O and small molecules on Ru, Rh and Ir, derived from measurements, the mean absolute error was 0.33 eV (29% of the mean size) in rev-vdW-DF2, 0.49 (43%) in r²SCAN+rVV10, 0.33 (29%) in optB88-vdW and 0.29 (25%) in RPBE. In rev-vdW-DF2, all of them were too strong. RPBE's error is mostly that of NH₃ and two alkanes, which it binds too weakly or not at all. In rev-vdW-DF2, 7 differences between them of over 0.2 eV (0.61 on average) were 25% off, and 100% had the right sign. So rev-vdW-DF2 missed our pass mark (0.2 eV and 25%, with differences under 50% off and 85% right in sign). Trends between faces are barely tested. No measured case had a halogen, a precursor or a large ligand, or was on Mo or a compound.", "A random 75 early fragments were searched again, about three times as hard and from another seed. In rev-vdW-DF2 that found a state over 0.1 eV lower (3% of a mean formation energy) in 6 of them, by at most 0.8 eV. The larger ones among them had had about 50 to 65 starts on PET-MAD, where later ones have 112."], "first_starts_that_became_something_else_on_PET-MAD": {"SiCH3* + Cl*": 6}, "formation_energy_eV": {"reaction": "CH4(g) + SiH4(g) + HCl(g) → SiClCH3* + 3 H2(g)", "rev-vdW-DF2": -1.52, "r²SCAN+rVV10": -1.7, "optB88-vdW": -1.47, "RPBE": -0.73, "range": "0.97 eV, 72% of their mean size (0.23 eV without RPBE)", "signs": "agree"}, "in_rev-vdW-DF2": {"bonded": "Si to 1 Co and 1 Si", "bonds_to_the_slab_Å": {"Si5–Co(s)": [2.25], "Si5–Si(s)": [2.39]}, "own_bonds_Å": {"C1–H2": 1.1, "C1–H3": 1.1, "C1–H4": 1.1, "C1–Si5": 1.88, "Si5–Cl6": 2.1}, "bader_charge_e": 0.15, "bader_charges_e": {"C1": -0.73, "H2": 0.03, "H3": 0.03, "H4": 0.04, "Si5": 1.51, "Cl6": -0.74}, "work_function_eV": {"clean": 5.15, "with_it": 4.91}, "d_band_centre_of_the_bonded_atoms_when_clean_eV": -1.26, "largest_move_of_a_slab_atom_Å": 0.17, "wavenumbers_cm-1": "38 62 103 130 173 189 207 283 481 683 739 784 1226 1385 1391 2940 3019 3034", "structure_Å": "C1 0.00 0.00 2.88; H2 -0.95 0.26 2.39; H3 -0.12 -0.96 3.40; H4 0.25 0.76 3.63; Si5 1.41 -0.12 1.65; Cl6 3.08 -0.36 2.90; Co(s) 1.55 -0.69 -0.52; Si(s) 1.57 1.66 0.07"}, "run_times": ["a search for a fragment's poses with the learned potential PET-MAD (114 atoms): 1,008 s on 16 vCPUs (Intel Xeon).", "relaxations with a learned potential, and not DFT (114 atoms): 19 s on one shared H100.", "rev-vdW-DF2 relaxation of a slab, 3 runs (108 to 114 atoms): 32 to 254 s each on 16 vCPUs (AMD EPYC, Intel Xeon).", "rev-vdW-DF2 single point on a slab, with a search for lower electronic states, 3 runs (108 to 114 atoms): 19 to 285 s each on 16 vCPUs (AMD EPYC).", "r²SCAN+rVV10 single point on a slab, with a search for lower electronic states, 2 runs (108 to 114 atoms): 115 to 176 s each on 16 vCPUs (AMD EPYC).", "optB88-vdW single point on a slab, with a search for lower electronic states, 2 runs (108 to 114 atoms): 45 to 85 s each on 16 vCPUs (AMD EPYC, Intel Xeon).", "RPBE single point on a slab, with a search for lower electronic states, 2 runs (108 to 114 atoms): 34 to 50 s each on 16 vCPUs (AMD EPYC).", "rev-vdW-DF2 force constants of an adsorbate by finite differences in the DFT code (114 atoms): 499 s on 16 vCPUs (AMD EPYC)."]}